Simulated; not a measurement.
{"series": "A free film of tetragonal (P4₂/nmc) HfO2 with (001) faces, 6 layers of cations thick, at its crystal's own lattice, with n × (NH3 taken up) on each face of the cell", "what_changes": "the number n", "about": "These values are gathered from the members' own records, and the series may have further members that aren't given here. A pair of members is compared in the methods that have both. The methods disagree on it if two put it in opposite orders, each by more than any stated margin, and it's otherwise too close to tell if one is within that margin. Signs are counted likewise. A percentage is null where the mean size is within the margin. Agreement between methods doesn't show that they're right.", "quantities": [{"quantity": "the film's energy over the compound's usual crystal, against free NH3 at 0 K, in meV per cation", "methods_and_checks": ["Single points, in VASP unless another code is named, on r²SCAN+rVV10 structures that the learned potential PET-MAD searched, at 0 K with static nuclei. One-shot HSE06 is HSE06's energy and levels on r²SCAN+rVV10's orbitals, without self-consistency. r²SCAN+rVV10's adsorption energies of water, with no vibrations, against 10 heats measured on oxides' powders: 39% off on average (our mark is 25%), and 10 are too large in size; the changes between them are 59% off (mark 50%), and 26 of 33 go the right way. This missed our marks. r²SCAN+rVV10's adsorption energies of water and ammonia, with no vibrations, against 6 from thermal desorption off single faces of TiO2 and MgO: 24% off on average (our mark is 25%), and 5 are too large in size; the changes between them are 40% off (mark 50%), and 6 of 6 go the right way. This met our marks. r²SCAN+rVV10's surface energies with water, against 7 measured on powders: 62% off on average (our mark is 25%), and 0 are too large in size; the changes between them are 92% off (mark 50%), and 13 of 17 go the right way. This missed our marks. A search with twice the effort, from another seed, found a lower form, by over 0.02 J/m², in 3 of 34 films with an ending or moved ions that keep their phase. The largest gain was 0.09 J/m², or 8% of their mean surface energy. The records give the forms so found, but a film with no such start may have missed as much."], "members": [{"member": "n = 1", "note": "It has left its phase, as it was cut, and its middle fits the monoclinic (P2₁/c) crystal. The first empty level of the film lies so near the vacuum's that it may be a state of the vacuum. The bare film that its change counts from is only metastable, 0.19 J/m² over one that has left the phase, in r²SCAN+rVV10.", "r²SCAN+rVV10": 297.3, "r²SCAN": 260.2, "PBEsol": 235.2, "LDA": 227.8, "one-shot HSE06": 244.3, "HSE06": 242.0}, {"member": "n = 2", "note": "A film that we count as having left this phase is 0.41 J/m² lower in r²SCAN+rVV10. The first empty level of the film lies so near the vacuum's that it may be a state of the vacuum. Any faces with which it leaves its phase are passed over, so its faces needn't be those that it has at other thicknesses. The bare film that its change counts from is only metastable, 0.19 J/m² over one that has left the phase, in r²SCAN+rVV10.", "r²SCAN+rVV10": 283.3, "r²SCAN": 294.8, "PBEsol": 253.3, "LDA": 166.1, "one-shot HSE06": 331.1, "HSE06": 328.0}], "agreement": {"margin": 3.0, "all methods": {"on_each_member's_sign": {"agree": 2, "disagree": 0}, "on_each_pair's_order": {"agree": 0, "disagree": 1}}, "r²SCAN against r²SCAN+rVV10": {"on_each_member's_sign": {"agree": 2, "disagree": 0}, "on_each_pair's_order": {"agree": 0, "disagree": 1}, "mean_difference": -12.8, "mean_absolute_difference_as_percent_of_the_mean_size": 8.4, "mean_absolute_difference_in_changes_between_members_as_percent_of_their_mean_size": 347.1}, "PBEsol against r²SCAN+rVV10": {"on_each_member's_sign": {"agree": 2, "disagree": 0}, "on_each_pair's_order": {"agree": 0, "disagree": 1}, "mean_difference": -46.1, "mean_absolute_difference_as_percent_of_the_mean_size": 15.9, "mean_absolute_difference_in_changes_between_members_as_percent_of_their_mean_size": 229.3}, "LDA against r²SCAN+rVV10": {"on_each_member's_sign": {"agree": 2, "disagree": 0}, "on_each_pair's_order": {"agree": 1, "disagree": 0}, "mean_difference": -93.4, "mean_absolute_difference_as_percent_of_the_mean_size": 32.2, "mean_absolute_difference_in_changes_between_members_as_percent_of_their_mean_size": 340.7}, "one-shot HSE06 against r²SCAN+rVV10": {"on_each_member's_sign": {"agree": 2, "disagree": 0}, "on_each_pair's_order": {"agree": 0, "disagree": 1}, "mean_difference": -2.6, "mean_absolute_difference_as_percent_of_the_mean_size": 17.4, "mean_absolute_difference_in_changes_between_members_as_percent_of_their_mean_size": 720.0}, "HSE06 against r²SCAN+rVV10": {"on_each_member's_sign": {"agree": 2, "disagree": 0}, "on_each_pair's_order": {"agree": 0, "disagree": 1}, "mean_difference": -5.3, "mean_absolute_difference_as_percent_of_the_mean_size": 17.2, "mean_absolute_difference_in_changes_between_members_as_percent_of_their_mean_size": 714.3}}}, {"quantity": "the film's gap, in eV", "methods_and_checks": ["Single points, in VASP unless another code is named, on r²SCAN+rVV10 structures that the learned potential PET-MAD searched, at 0 K with static nuclei. One-shot HSE06 is HSE06's energy and levels on r²SCAN+rVV10's orbitals, without self-consistency. The crystals' ionisation energies in HSE06, one-shot or self-consistent, against 9 from photoemission on oxides and GaN: 7% off on average (our mark is 10%), and 3 are too large in size; the changes between them are 71% off (mark 50%), and 24 of 27 go the right way. This missed our marks. A search with twice the effort, from another seed, found a lower form, by over 0.02 J/m², in 3 of 34 films with an ending or moved ions that keep their phase. The largest gain was 0.09 J/m², or 8% of their mean surface energy. The records give the forms so found, but a film with no such start may have missed as much. With hydrogen on the faces, the levels depend on which of several nearly tied arrangements is lowest. In 33 of our first 94 watered films with several forms, those within 0.1 eV of each other differed by over 0.5 eV in the vacuum's step, and by up to 1.9 eV, or 30% of an ionisation energy. One-shot gaps are wider than self-consistent ones by 10% in TiO2, 32% in CeO2, and within 5% of them in our other compounds that had both."], "members": [{"member": "n = 1", "note": "It has left its phase, as it was cut, and its middle fits the monoclinic (P2₁/c) crystal. The first empty level of the film lies so near the vacuum's that it may be a state of the vacuum. The bare film that its change counts from is only metastable, 0.19 J/m² over one that has left the phase, in r²SCAN+rVV10.", "r²SCAN+rVV10": 4.76, "one-shot HSE06": 5.49, "HSE06": 5.35}, {"member": "n = 2", "note": "A film that we count as having left this phase is 0.41 J/m² lower in r²SCAN+rVV10. The first empty level of the film lies so near the vacuum's that it may be a state of the vacuum. Any faces with which it leaves its phase are passed over, so its faces needn't be those that it has at other thicknesses. The bare film that its change counts from is only metastable, 0.19 J/m² over one that has left the phase, in r²SCAN+rVV10.", "r²SCAN+rVV10": 3.78, "one-shot HSE06": 4.45, "HSE06": 4.35}], "agreement": {"margin": 0.05, "all methods": {"on_each_member's_sign": {"agree": 2, "disagree": 0}, "on_each_pair's_order": {"agree": 1, "disagree": 0}}, "one-shot HSE06 against r²SCAN+rVV10": {"on_each_member's_sign": {"agree": 2, "disagree": 0}, "on_each_pair's_order": {"agree": 1, "disagree": 0}, "mean_difference": 0.7, "mean_absolute_difference_as_percent_of_the_mean_size": 16.4, "mean_absolute_difference_in_changes_between_members_as_percent_of_their_mean_size": 6.1}, "HSE06 against r²SCAN+rVV10": {"on_each_member's_sign": {"agree": 2, "disagree": 0}, "on_each_pair's_order": {"agree": 1, "disagree": 0}, "mean_difference": 0.58, "mean_absolute_difference_as_percent_of_the_mean_size": 13.6, "mean_absolute_difference_in_changes_between_members_as_percent_of_their_mean_size": 2.0}}}, {"quantity": "the energy of the change from the bare film, against free NH3 at 0 K, in eV for each (NH3 taken up)", "methods_and_checks": ["Single points, in VASP unless another code is named, on r²SCAN+rVV10 structures that the learned potential PET-MAD searched, at 0 K with static nuclei. One-shot HSE06 is HSE06's energy and levels on r²SCAN+rVV10's orbitals, without self-consistency. r²SCAN+rVV10's adsorption energies of water, with no vibrations, against 10 heats measured on oxides' powders: 39% off on average (our mark is 25%), and 10 are too large in size; the changes between them are 59% off (mark 50%), and 26 of 33 go the right way. This missed our marks. r²SCAN+rVV10's adsorption energies of water and ammonia, with no vibrations, against 6 from thermal desorption off single faces of TiO2 and MgO: 24% off on average (our mark is 25%), and 5 are too large in size; the changes between them are 40% off (mark 50%), and 6 of 6 go the right way. This met our marks. r²SCAN+rVV10's surface energies with water, against 7 measured on powders: 62% off on average (our mark is 25%), and 0 are too large in size; the changes between them are 92% off (mark 50%), and 13 of 17 go the right way. This missed our marks. A search with twice the effort, from another seed, found a lower form, by over 0.02 J/m², in 3 of 34 films with an ending or moved ions that keep their phase. The largest gain was 0.09 J/m², or 8% of their mean surface energy. The records give the forms so found, but a film with no such start may have missed as much."], "members": [{"member": "n = 1", "note": "It has left its phase, as it was cut, and its middle fits the monoclinic (P2₁/c) crystal. The first empty level of the film lies so near the vacuum's that it may be a state of the vacuum. The bare film that its change counts from is only metastable, 0.19 J/m² over one that has left the phase, in r²SCAN+rVV10.", "r²SCAN+rVV10": -1.799, "r²SCAN": -1.681, "PBEsol": -1.689, "LDA": -2.095, "one-shot HSE06": -1.582, "HSE06": -1.585}, {"member": "n = 2", "note": "A film that we count as having left this phase is 0.41 J/m² lower in r²SCAN+rVV10. The first empty level of the film lies so near the vacuum's that it may be a state of the vacuum. Any faces with which it leaves its phase are passed over, so its faces needn't be those that it has at other thicknesses. The bare film that its change counts from is only metastable, 0.19 J/m² over one that has left the phase, in r²SCAN+rVV10.", "r²SCAN+rVV10": -0.941, "r²SCAN": -0.737, "PBEsol": -0.79, "LDA": -1.232, "one-shot HSE06": -0.53, "HSE06": -0.535}], "agreement": {"margin": 0.03, "all methods": {"on_each_member's_sign": {"agree": 2, "disagree": 0}, "on_each_pair's_order": {"agree": 1, "disagree": 0}}, "r²SCAN against r²SCAN+rVV10": {"on_each_member's_sign": {"agree": 2, "disagree": 0}, "on_each_pair's_order": {"agree": 1, "disagree": 0}, "mean_difference": 0.161, "mean_absolute_difference_as_percent_of_the_mean_size": 11.8, "mean_absolute_difference_in_changes_between_members_as_percent_of_their_mean_size": 10.0}, "PBEsol against r²SCAN+rVV10": {"on_each_member's_sign": {"agree": 2, "disagree": 0}, "on_each_pair's_order": {"agree": 1, "disagree": 0}, "mean_difference": 0.13, "mean_absolute_difference_as_percent_of_the_mean_size": 9.5, "mean_absolute_difference_in_changes_between_members_as_percent_of_their_mean_size": 4.8}, "LDA against r²SCAN+rVV10": {"on_each_member's_sign": {"agree": 2, "disagree": 0}, "on_each_pair's_order": {"agree": 1, "disagree": 0}, "mean_difference": -0.294, "mean_absolute_difference_as_percent_of_the_mean_size": 21.4, "mean_absolute_difference_in_changes_between_members_as_percent_of_their_mean_size": 0.6}, "one-shot HSE06 against r²SCAN+rVV10": {"on_each_member's_sign": {"agree": 2, "disagree": 0}, "on_each_pair's_order": {"agree": 1, "disagree": 0}, "mean_difference": 0.314, "mean_absolute_difference_as_percent_of_the_mean_size": 22.9, "mean_absolute_difference_in_changes_between_members_as_percent_of_their_mean_size": 22.6}, "HSE06 against r²SCAN+rVV10": {"on_each_member's_sign": {"agree": 2, "disagree": 0}, "on_each_pair's_order": {"agree": 1, "disagree": 0}, "mean_difference": 0.31, "mean_absolute_difference_as_percent_of_the_mean_size": 22.6, "mean_absolute_difference_in_changes_between_members_as_percent_of_their_mean_size": 22.4}}}]}